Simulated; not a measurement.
{"formula": "Tl3In2Br5", "space_group": "C2/m", "property": "band gap", "method": {"name": "HSE06, without phonons or spin–orbit coupling, but for the values that name the coupling", "program": "dft", "known_error": "In our tests on 150 semiconductors to which it gave 1 to 4 eV, HSE06 missed the measured gap by 0.3 eV on average, and was up to about 1 eV too narrow in ionic ones."}, "notes": ["The change that spin–orbit coupling makes to the gap is from HSE06 made self-consistent with it.", "In our tests on five halides of Tl or Pb, HSE06's gap with the coupling was 0.4 to 1.0 eV narrower than the measured one.", "Coordinates of k are in the reciprocal axes of the conventional cell."], "structure": {"cell": {"a": 15.438, "b": 4.658, "c": 11.379, "beta": 119.42}, "sites": [["Tl", "2a", 0, 0, 0], ["Tl", "4i", 0.2017, 0, 0.7998], ["In", "4i", 0.4009, 0, 0.5993], ["Br", "2c", 0, 0, 0.5], ["Br", "4i", 0.1992, 0, 0.3024], ["Br", "4i", 0.4004, 0, 0.1017]], "relaxed_in": "r²SCAN+rVV10", "starting_structure": "a calculated one from the Alexandria database"}, "values": {"band_gap_eV": 2.11, "gap_type": "indirect, but nearly direct", "valence_top_at": "zone-boundary point k = (0.5, 0.5, −0.5)", "conduction_bottom_at": "zone-boundary point k = (1, 0, −0.5)", "least_direct_gap_eV": 2.12, "least_direct_gap_at": "zone-boundary point k = (0.5, 0.5, −0.5)", "band_gap_with_spin_orbit_eV": 1.97, "gap_type_with_spin_orbit": "direct, or nearly so", "least_direct_gap_with_spin_orbit_eV": 1.97}, "ground_state": {"method": "r²SCAN+rVV10", "program": "dft", "energy_above_hull_meV_per_atom": 51, "band_gap_eV": 1.7, "band_gap_with_spin_orbit_eV": 1.56, "magnetic_order": "none"}, "run_times": {"this_property": ["HSE06 single point with band energies, 2 runs (10 atoms): 9 s (16 k-points, bands at 1 k-point) and 14 s (30 k-points, bands at 4 k-points) on 16 vCPUs (Intel Xeon).", "HSE06+SOC single point with band energies (10 atoms, 16 k-points, bands at 1 k-point): 69 s on 16 vCPUs (Intel Xeon).", "Together these used 25 vCPU-minutes."]}}